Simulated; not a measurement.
{"formula": "TiNi3Al2", "space_group": "P4/mmm", "property": "orbital make-up of the electronic states", "method": {"name": "r²SCAN, with Löwdin's projections of the states", "program": "our DFT code", "known_error": "In our tests on 61 crystals, our DFT code and VASP agreed within 0.05 eV on a centre and 1 point on a share nine times in ten, but another choice of orbitals often changes a share by 10 to 60% of itself, and typically moves a centre by 0.1 eV, or by 0.3 for an early metal's d and 0.7 for a metal's p."}, "notes": ["Our DFT code projects the states on free atoms' orbitals, made orthogonal by Löwdin's method, and our own script averages over energy, so counts and shares are approximate.", "A shell's centre is the mean energy of the middle 80% of its filled states, over all its element's atoms, and its marks are the means around their 10% and 90% points. Its count includes its share of the bonds, so a formally empty shell has one too.", "Energies are from the Fermi level, and states are counted down to −12 eV, or −17 for Ti 3d and Al 3p. A shell may have gaps between its marks, so its centre is a mean and needn't be a level. Weight in a distant band can pull a mark far out, and the centre too.", "Densities of states are of both spins, and are converged to about 5%, except beside narrow peaks and in dips. Those at the Fermi level are averaged over about 0.1 eV, so beside a steep edge they take in its tail.", "The rest of the states lies in shells that aren't named, such as most elements' outer s, or in no orbital, as between the atoms. Most metals' empty p shells aren't projected on, so their neighbours' counts and shares take in part of that weight.", "The remaining notes are on the crystal's structure and ground state.", "r²SCAN can give a metal moments that are too large, or that the real one lacks, and can choose the wrong order."], "caution": "The crystal's structure or ground state is in some doubt; see the notes after the results.", "structure": {"cell": {"a": 2.83, "c": 9.182}, "sites": [["Ti", "1a", 0, 0, 0], ["Ni", "1d", 0.5, 0.5, 0.5], ["Ni", "2h", 0.5, 0.5, 0.1872], ["Al", "2g", 0, 0, 0.3409]], "relaxed_in": "r²SCAN", "starting_structure": "a calculated one from the Alexandria database"}, "values": {"filled_shells": {"Ti 3d": {"electrons_per_atom": 2.9, "centre_eV": -2.02, "lower_mark_eV": -4.0, "upper_mark_eV": -0.2}, "Ni 3d": {"electrons_per_atom": 8.9, "centre_eV": -2.45, "lower_mark_eV": -3.9, "upper_mark_eV": -1.2}, "Al 3p": {"electrons_per_atom": 2.5, "centre_eV": -4.48, "lower_mark_eV": -8.2, "upper_mark_eV": -1.3}}, "states_at_the_fermi_level_per_eV_per_atom": 0.62, "mean_states_per_eV_per_atom_in_ranges_from_the_fermi_level": {"−1.5 to 0 eV": 0.58, "−0.3 to 0 eV": 0.65, "0 to 0.3 eV": 0.67, "0 to 1.5 eV": 0.53}, "shares_at_the_fermi_level_percent": {"Ni 3d": 45, "Ti 3d": 30, "Al 3p": 12, "the rest": 12}, "states_at_the_fermi_level_per_eV_per_atom_of_its_element": {"Ti 3d": 1.13, "Ni 3d": 0.56, "Al 3p": 0.23}}, "ground_state": {"method": "r²SCAN", "program": "our DFT code", "energy_above_hull_meV_per_atom": 71, "magnetic_order": "antiferromagnetic", "kind_of_order_is_decided_in_this_method": false}, "notes_on_the_results": {"notes": ["Within 1.5 eV of the Fermi level the density of states, per eV and atom and averaged over about 0.1 eV, is highest (0.70) at −0.60 eV. Within 1.5 eV of the Fermi level it is lowest (0.32) at the upper end of that range.", "The remaining notes are on the crystal's structure and ground state.", "Another structure of this formula, one from Alexandria in space group P-3m1, lies 59 meV per atom below the crystal.", "The magnetic order is undecided, since the lowest states are too close to rank with confidence."]}, "run_times": {"this_property": ["Our DFT code, r²SCAN single point with density of states (12 atoms, 507 k-points, 2,116-point k-mesh for the density of states, spin-polarised): 46 s on 16 vCPUs (Intel Xeon)."]}}